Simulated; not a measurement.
{"formula": "FePtSnO6", "space_group": "P4_2nm", "property": "Bader charges", "method": {"name": "r²SCAN+U (U = 2.5 eV on Fe), with Bader's analysis of the density", "program": "our DFT code", "known_error": "In our tests on over 100 crystals, our DFT code's and VASP's mean charges of an element differed by 0.01 e in the median, and by about 0.3 e at most, in perchlorates, where our DFT code's match a calculation with all the electrons."}, "notes": ["Sites are numbered by element in the order of the structure's list, and are given only where an element's atoms differ by 0.05 e or more.", "A Bader charge is not an oxidation state: in a salt it's usually smaller, and in an alloy it also counts how the atoms share the space.", "Our own script averages the atoms' charges, and gives any maximum of the density on a bond between two like atoms of a non-metal or metalloid to those atoms.", "Electrons between the atoms, as in an electride, count as an atom's unless the density has a maximum there.", "The values leave out spin–orbit coupling.", "The remaining notes are on the crystal's structure and ground state.", "r²SCAN+U can choose the wrong magnetic order, or give one to a crystal that really has none."], "caution": "The crystal's structure or ground state is in some doubt; see the notes after the results.", "structure": {"cell": {"a": 4.619, "c": 9.461}, "sites": [["Fe", "2a", 0, 0, 0], ["Pt", "2a", 0, 0, 0.3321], ["Sn", "2a", 0, 0, 0.6647], ["O", "4c", 0.188, 0.188, 0.1663], ["O", "4c", 0.1951, 0.1951, 0.4926], ["O", "4c", 0.2017, 0.2017, 0.8344]], "relaxed_in": "r²SCAN+U (U = 2.5 eV on Fe)", "starting_structure": "a calculated one from the Alexandria database"}, "values": {"mean_charges_e": {"Fe": 1.98, "Pt": 1.88, "Sn": 2.59, "O": -1.08}, "charges_of_unlike_sites_e": {"O1": -1.1, "O2": -1.08, "O3": -1.05}, "mean_basin_volumes_Å3": {"Fe": 7.6, "Pt": 11.8, "Sn": 10.0, "O": 11.9}}, "ground_state": {"method": "r²SCAN+U", "program": "our DFT code", "energy_above_hull_meV_per_atom": 54, "magnetic_order": "antiferromagnetic"}, "notes_on_the_results": {"notes": ["The remaining notes are on the crystal's structure and ground state.", "The crystal comes out as a metal with its U, which suits insulators: a U favours moments, and an order of charges or orbitals that would open a gap can be missed."]}, "run_times": {"this_property": ["Our DFT code, r²SCAN+U single point with Bader charges (36 atoms, 256 k-points, spin-polarised): 1.8 min on 16 vCPUs (AMD EPYC)."]}}